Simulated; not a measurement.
{"film": "amorphous As₂Se₃", "guest": "Y", "charge": "+1", "method": "Plane-wave PAW DFT in our DFT code, at Γ, in fixed periodic cells with one added atom of the guest. Many starts were proposed by a learned potential, and r²SCAN found every structure here, with a cutoff of 330 eV, coarse grids and a held total spin. Energies are single points at those structures, with a free spin and the program's search for lower electronic states, in r²SCAN, r²SCAN+rVV10 and PBEsol at 570 eV, and in HSE06 and DD-PBE0 at 510 eV. (The cutoffs are smooth, and the program's warnings quote their upper ends, 10% higher.) Another method may prefer another site, spin or path than r²SCAN's. DD-PBE0 is PBE0 with 1/ε∞ of exact exchange, here 0.13. A full shell with a wide gap was tested for a magnetic state only in r²SCAN. There is no spin–orbit coupling, and no thermal or zero-point term. A cell's highest filled and lowest empty Kohn–Sham levels are given where they lie at the guest, shifted for its images, which can put them outside the gap.", "cells": "The film is modelled by 6 periodic cells, with no surface, which were chosen from 10 for a low energy and a wide gap. First a learned NEP potential quenched them from the melt at a median rate of about 0.5 K/ps under 0.3 GPa, and the learned PET-MAD-S 1.6 annealed those. r²SCAN, in an earlier build of our DFT code, then aged each by keeping whichever of over 100 local disturbances lowered it, and r²SCAN+rVV10 relaxed it to zero stress. This record uses 2 of them.", "check_against_measurements": "r²SCAN's barriers of Ag⁺ and Au⁺ are 33% and 23% under tracers' 0.89 and 1.15 eV in bulk glass (Süptitz and Willert, phys. stat. sol. (a), 1975). In the method's main check, which it missed, singly charged ions' barriers in SiO₂ and As₂Se₃ were about a quarter too low.", "known_errors": "Cells' barriers scatter by a median 21% of their mean. A missed chain leaves a barrier too high, and a missed site too low. Searched twice as hard from another seed, 11 barriers under 2.8 eV moved by a mean of 7% (37% at worst). Higher ones are usually too high: 11 moved by a mean of 12% (39% at worst), mostly downwards. The RPA, at r²SCAN's structures, differed from 113 full shells' barriers by a mean of 4%, and VASP's r²SCAN from 14 barriers by 1%. In cells four times as large, 9 barriers at charge +1 moved by a mean of 1.4%, and 3 other saddles weren't found again. Real films have rarer and deeper traps, and other defects, than a few small cells do.", "film_alone": {"atoms_in_a_cell": {"As": 42, "Se": 63}, "density_g_per_cm3": 4.47, "r²SCAN_permittivity_at_Γ_as_a_median_of_three_cells": {"static": 10.57, "optical": 7.47}, "gap_at_Γ_eV": {"r²SCAN": 1.52, "r²SCAN+rVV10": 1.5, "PBEsol": 1.23, "HSE06": 2.0, "DD-PBE0": 2.0}, "flaws_summed_over_these_cells": {"As with 4 bonds": 1, "Se with 3 bonds": 2, "Se with 1 bonds": 1}}, "definitions": "A cell's barrier is the highest top on the lowest chain of hops found that takes the guest from its lowest site to a site at least 10 Å away, and counts from the lowest site. The search, in r²SCAN, pulled the guest from the low sites in many directions, ran elastic bands between some of them, converged the saddles that mattered, and relaxed to both sides of each. The other methods were run only at the first site and r²SCAN's one or two highest tops, so they can miss their own highest. It's that atom's own barrier, with no field and no other defect. The charge is the whole cell's, and the barrier has no correction for its images. The film's strain energy is that of its atoms as they stand, with the guest taken away, over the untouched film. Its lasting change compares the last site with the first, each emptied and relaxed. Two of the film's atoms count as bonded up to 0.33 Å over their covalent radii's sum, unless both are Si, Ge, B or P and they share two or more N, O or C neighbours. A bond is listed as broken or made only if their distance also changes by over 0.5 Å, and a metal's contacts with metals, Si or Ge aren't listed.", "this_charge's_mean_energy_over_the_stablest_at_mid-gap_eV": {"r²SCAN": 0.0, "HSE06": 0.0}, "mean_barrier_eV": {"r²SCAN": 1.94, "r²SCAN+rVV10": 1.92, "PBEsol": 1.67, "HSE06": 2.06, "DD-PBE0": 1.91}, "methods_spread_percent_of_r²SCAN's": 20, "methods_agree_on_the_cells'_order": false, "rates": {"about": "log₁₀ of the rate a second of such a move, from each method's mean barrier, with an assumed prefactor of 10¹³ a second, no field, and the film and the charge unchanged. An error of 0.2 eV is 1.5 powers of ten at 400 °C.", "100 °C": {"r²SCAN": -13.2, "r²SCAN+rVV10": -12.9, "PBEsol": -9.6, "HSE06": -14.8, "DD-PBE0": -12.8, "r²SCAN's_slowest_and_fastest_cells": [-16.9, -9.5]}, "400 °C": {"r²SCAN": -1.5, "r²SCAN+rVV10": -1.4, "PBEsol": 0.5, "HSE06": -2.4, "DD-PBE0": -1.3, "r²SCAN's_slowest_and_fastest_cells": [-3.6, 0.5]}}, "by_cell": {"cell 1": {"search": "243 pulls and 11 bands met 143 sites and 25 converged saddles, in 12,070 force calls, of which the last 4,191 gained little or nothing.", "barrier_eV": {"r²SCAN": 1.66, "r²SCAN+rVV10": 1.66, "PBEsol": 1.76, "HSE06": 1.78, "DD-PBE0": 1.74}, "r²SCAN": {"lowest_site": {"film's_bonds_changed": {"broken": {"As–Se": 4, "Se–Se": 2}, "made": {"As–Se": 3, "Se–Se": 1}}, "neighbours_Å": "Se 2.81, Se 2.84, Se 2.89, Se 2.90, Se 2.91, Se 2.99, Se 3.14, As 3.36", "guest's_Bader_charge_e": 1.92, "cell's_moment_μB": 0, "film's_strain_energy_eV": 2.67, "atoms_within_3.6_Å_of_the_guest_xyz": "Se -2.19 -1.77 0.08; Se 1.79 2.19 -0.27; Se -0.49 0.45 -2.81; Se 1.41 -2.39 -0.87; Se 2.19 -0.92 1.68; Se -1.32 1.03 2.47; Se -2.52 1.77 -0.60; As 3.33 0.39 -0.13; As -3.19 0.05 1.08"}, "highest_top": {"distance_from_the_lowest_site_Å": 6.5, "film's_bonds_changed_since_then": {"broken": {"As–Se": 2, "Se–Se": 1}, "made": {"As–Se": 3, "Se–Se": 1}}, "neighbours_Å": "Se 2.76, Se 2.81, As 2.85, Se 2.89, Se 2.96, Se 2.96, Se 3.25", "guest's_Bader_charge_e": 1.93, "cell's_moment_μB": 0, "film's_strain_energy_eV": 2.91, "atoms_within_3.6_Å_of_the_guest_xyz": "Se 0.10 -1.88 2.01; Se -1.93 -1.35 -1.52; As 2.51 0.61 1.21; Se 2.22 -0.14 -1.84; Se -1.25 1.31 2.35; Se -0.41 1.90 -2.23; Se -0.37 3.22 -0.23"}, "hops": [{"top_eV": 0.49, "neighbours_at_the_top_Å": "Se 2.77, Se 2.81, Se 2.85, Se 2.89, Se 2.92, Se 3.56, Se 3.56", "next_site_eV": 0.25, "neighbours_there_Å": "Se 2.82, Se 2.83, Se 2.85, Se 2.92, Se 2.93, Se 3.03, Se 3.18", "guest_moves_Å": 1.9, "film's_largest_move_Å": 1.2, "lesser_sites_passed": 2}, {"top_eV": 1.55, "neighbours_at_the_top_Å": "Se 2.78, Se 2.91, Se 2.94, Se 2.96, As 3.02, Se 3.10, Se 3.30, Se 3.41", "next_site_eV": 0.82, "neighbours_there_Å": "Se 2.77, Se 2.89, Se 2.89, Se 2.93, As 2.94, Se 3.11, Se 3.18, Se 3.58", "guest_moves_Å": 3.8, "film's_largest_move_Å": 1.9, "lesser_sites_passed": 3}, {"top_eV": 1.66, "neighbours_at_the_top_Å": "Se 2.76, Se 2.81, As 2.85, Se 2.89, Se 2.96, Se 2.96, Se 3.25", "next_site_eV": 0.67, "neighbours_there_Å": "Se 2.71, Se 2.84, Se 2.85, Se 3.00, As 3.01, Se 3.01, Se 3.17, Se 3.64", "guest_moves_Å": 2.8, "film's_largest_move_Å": 1.4, "lesser_sites_passed": 2}, {"top_eV": 1.02, "neighbours_at_the_top_Å": "Se 2.66, Se 2.76, Se 2.82, Se 2.99, As 3.29", "next_site_eV": 0.68, "neighbours_there_Å": "Se 2.70, Se 2.86, Se 2.88, Se 2.99, Se 3.05, Se 3.16, Se 3.46", "guest_moves_Å": 2.1, "film's_largest_move_Å": 1.2}, {"top_eV": 0.97, "neighbours_at_the_top_Å": "Se 2.69, Se 2.75, Se 2.75, Se 2.83, Se 3.00, As 3.19", "next_site_eV": 0.93, "neighbours_there_Å": "Se 2.75, Se 2.77, Se 2.79, Se 2.84, Se 3.01, As 3.16, Se 3.18, As 3.25", "guest_moves_Å": 1.8, "film's_largest_move_Å": 1.2, "lesser_sites_passed": 1}], "film's_bonds_changed_at_the_end": {"broken": {"As–Se": 3, "Se–Se": 1}, "made": {"As–Se": 3, "Se–Se": 1}}, "lasting_change_in_the_film_eV": 0.05}}, "cell 2": {"search": "6 paths that a learned potential proposed, 269 pulls (111 of them drawing together atoms of the film that had lost a bond) and 6 bands met 262 sites and 31 converged saddles, in 20,073 force calls, of which the last 4,648 gained little or nothing.", "barrier_eV": {"r²SCAN": 2.21, "r²SCAN+rVV10": 2.19, "PBEsol": 1.57, "HSE06": 2.33, "DD-PBE0": 2.07}, "r²SCAN": {"lowest_site": {"film's_bonds_changed": {"broken": {"As–Se": 1, "Se–Se": 1}, "made": {"As–Se": 1}}, "neighbours_Å": "Se 2.77, Se 2.80, Se 2.91, Se 2.92, Se 3.09, Se 3.10, Se 3.14", "guest's_Bader_charge_e": 1.93, "cell's_moment_μB": 0, "film's_strain_energy_eV": 2.24, "atoms_within_3.6_Å_of_the_guest_xyz": "Se -2.35 1.01 1.07; Se 0.60 -1.81 2.05; Se -1.68 -2.25 -0.78; Se 1.18 1.38 2.29; Se 1.25 2.40 -1.49; Se 2.68 -1.09 -1.10; Se -0.99 0.42 -2.95"}, "highest_top": {"distance_from_the_lowest_site_Å": 6.9, "film's_bonds_changed_since_then": {"broken": {"As–Se": 6}, "made": {"As–Se": 7}}, "neighbours_Å": "Se 2.81, Se 2.88, Se 2.89, Se 2.96, Se 3.16, Se 3.24, Se 3.40", "guest's_Bader_charge_e": 1.95, "cell's_moment_μB": 0, "film's_strain_energy_eV": 3.09, "atoms_within_3.6_Å_of_the_guest_xyz": "Se 2.08 -1.45 -1.21; Se -0.74 2.78 -0.05; Se 0.88 0.92 2.59; Se -2.78 -0.19 -0.99; Se -0.25 0.97 -2.99; Se 2.60 1.93 -0.09; Se -1.58 -2.99 -0.30"}, "hops": [{"top_eV": 2.04, "top_is": "the highest point of a pull or a band, as no saddle converged", "neighbours_at_the_top_Å": "Se 2.79, Se 2.83, Se 2.85, Se 2.88, Se 3.00, Se 3.01", "next_site_eV": 0.42, "neighbours_there_Å": "Se 2.81, Se 2.81, Se 2.83, Se 2.84, Se 2.90, Se 3.05, As 3.26", "guest_moves_Å": 2.2, "film's_largest_move_Å": 3.0}, {"top_eV": 1.76, "neighbours_at_the_top_Å": "Se 2.75, Se 2.83, As 2.94, Se 2.95, Se 2.95, Se 3.10, Se 3.34", "next_site_eV": 1.01, "neighbours_there_Å": "Se 2.83, Se 2.84, Se 2.93, Se 2.93, Se 2.97, Se 2.98, Se 3.29", "guest_moves_Å": 3.3, "film's_largest_move_Å": 2.0, "lesser_sites_passed": 5}, {"top_eV": 2.18, "top_is": "the highest point of a pull or a band, as no saddle converged", "neighbours_at_the_top_Å": "Se 2.86, Se 2.87, Se 2.88, Se 2.91, Se 2.96, Se 3.07, Se 3.23", "next_site_eV": 1.13, "neighbours_there_Å": "Se 2.85, Se 2.88, Se 2.93, Se 2.96, Se 2.96, Se 3.01, Se 3.42", "guest_moves_Å": 0.5, "film's_largest_move_Å": 1.2, "lesser_sites_passed": 1}, {"top_eV": 2.21, "top_is": "the highest point of a pull or a band, as no saddle converged", "neighbours_at_the_top_Å": "Se 2.81, Se 2.88, Se 2.89, Se 2.96, Se 3.16, Se 3.24, Se 3.40", "next_site_eV": 0.82, "neighbours_there_Å": "Se 2.80, Se 2.90, Se 2.99, Se 3.01, Se 3.04, Se 3.05, Se 3.17, Se 3.29", "guest_moves_Å": 2.2, "film's_largest_move_Å": 2.5, "lesser_sites_passed": 4}, {"top_eV": 1.95, "top_is": "the highest point of a pull or a band, as no saddle converged", "neighbours_at_the_top_Å": "Se 2.87, Se 2.92, Se 2.96, Se 2.96, Se 2.97, Se 2.99, Se 3.37, As 3.47", "next_site_eV": 1.04, "neighbours_there_Å": "Se 2.90, Se 2.90, Se 2.93, Se 2.93, Se 2.98, Se 2.98, Se 2.99, As 3.50", "guest_moves_Å": 1.3, "film's_largest_move_Å": 1.7}, {"top_eV": 1.88, "neighbours_at_the_top_Å": "Se 2.83, Se 2.94, Se 2.94, Se 2.96, Se 2.98, Se 3.04, Se 3.04, As 3.33, As 3.46", "next_site_eV": 1.34, "neighbours_there_Å": "Se 2.69, Se 2.91, Se 2.91, Se 2.96, Se 2.99, Se 3.08, As 3.36", "guest_moves_Å": 7.1, "film's_largest_move_Å": 2.7, "lesser_sites_passed": 7}], "film's_bonds_changed_at_the_end": {"broken": {"As–Se": 6, "Se–Se": 1}, "made": {"As–Se": 6, "Se–Se": 1}}, "lasting_change_in_the_film_eV": -0.06}}}, "doubts": ["Some of these results are doubtful; see the notes after them."], "notes_on_the_results": {"doubts": ["At the lowest site in cell 1, the guest binds to or undoes a flaw of the cell's own (As with 4 bonds, Se with 3 bonds), which may hold some of the charge, and may be rarer in a real film.", "The highest top in cell 2 is the highest point of a pull or a band, as no saddle converged, so it's rough.", "At the lowest site in cell 2, the guest binds to or undoes a flaw of the cell's own (Se with 1 bonds), which may hold some of the charge, and may be rarer in a real film."]}, "run_times": ["further relaxations at one charge, in r²SCAN at the searches' cutoff, in our DFT code, 2 runs (106 atoms): 113 to 127 s each on one H100.", "a stretch of the search for hops, in r²SCAN at the searches' cutoff, in our DFT code, 3 runs (106 atoms): 360 to 1,510 s each on one H100.", "bands that could complete a lower chain, in r²SCAN at the searches' cutoff, in our DFT code (106 atoms): 60 s on one H100.", "single points in r²SCAN, with the search for lower states, in our DFT code, 8 runs (105 to 106 atoms): 522 to 5,474 s each on 8 vCPUs (AMD EPYC 9755).", "single points in r²SCAN, then r²SCAN+rVV10, then PBEsol, with the search for lower states, in our DFT code, 6 runs (106 atoms): 605 to 727 s each on 8 vCPUs (AMD EPYC 9755).", "single points in HSE06, then DD-PBE0, with the search for lower states, in our DFT code, 6 runs (106 atoms): 47 to 72 s each on one H100.", "relaxations of the film with the guest taken out, in r²SCAN at the searches' cutoff, in our DFT code, 2 runs (105 atoms): 812 to 973 s each on 4 vCPUs (AMD EPYC 9755).", "searches for saddles and their ends with a learned potential, and not DFT, 2 runs (106 atoms): 279 to 750 s each on one shared H100.", "saddles from proposed paths, in r²SCAN at the searches' cutoff, in our DFT code (106 atoms): 269 s on one H100."]}